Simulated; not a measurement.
{"material": "amorphous In₆₁Sn₃₉ oxide", "family": "amorphous oxide semiconductors", "design": {"base": "Sn", "second": "In", "second_percent": 61, "third": null, "third_percent": 0, "fourth": null, "fourth_percent": 0}, "nominal_atomic_percent": {"In": 22.63, "O": 62.89, "Sn": 14.47}, "method": "One cell of this glass, which learned potentials quenched from the melt and DFT then relaxed. One cell's values scatter about the glass's. Springs kept the hot anions from pairing. So fast a quench leaves more disorder than a real glass has, and the composition may really crystallise or unmix. VASP then calculated the cells in r²SCAN+rVV10 at one k-point, without spin. A cell counts as relaxed if no force is over 0.15 eV/Å. A learned potential proposes how the ions follow a strain or a field, and directions in which it slides are pinned. That can leave one cell's modulus a fifth too high. The moduli are Voigt's averages, an upper bound. Neighbours are counted within 1.32 times the cation's usual distance to its three nearest anions, and their means are over the cations. The mean bond length averages each kind of bond's median. The formation energy is from the elements' crystals and molecules, whose runs had their own cutoff and k-meshes, with no correction. The electrons' responses are plain r²SCAN's. ε∞ is from our DFT code, by perturbation theory on a 3×3×3 mesh, with the cells as VASP had relaxed them. The ions' part of κ is VASP's, with Born charges from a finite field at one k-point. The spectrum is VASP's, of independent electrons on a 3×3×3 mesh, with the empty bands raised by HSE06's shift. Tauc's line is fitted where α is 30,000 to 200,000 per cm, and no gap is given where it ends well below the cells' lowest transitions. The index is at 633 nm, from our DFT code's ε∞, with that spectrum's dispersion.", "check_against_measurements": {"summary": "Against measurements on dense films and bulk glasses of oxides and oxynitrides, this method's mean error, and its root-mean-square error in a change, were: density 1% low and 5% (45 cases); Young's modulus 18% low and 21% (29 cases); index 1% high and 3% (34 cases); dielectric constant κ 3% low and 37% (76 cases); Tauc gap 13% low and 23% (31 cases, and 1 with no value). Over amorphous materials of all sorts, they were 1% high and 2% for 50 bond lengths, and 1% high and 13% for 53 coordination numbers. No formation energy or thermal conductivity was compared. Those cases had ε∞ from VASP's finite field at one k-point, so the index and κ with our DFT code's ε∞ haven't been compared with measurements.", "properties": {"density": {"bar": "met", "least_change_taken_as_resolved": "12%"}, "Young's modulus": {"bar": "missed, with an error in a change of 21% (23% among films), against a bar of 11% and 64% for predicting no change", "least_change_taken_as_resolved": "26%"}, "refractive index": {"bar": "missed, with an error in a change of 4.1% among films, against a bar of 3.5% and 19% for predicting no change", "least_change_taken_as_resolved": "7%"}, "dielectric constant κ": {"bar": "missed, with an error in a change of 37% (45% among films), against a bar of 15% and 90% for predicting no change", "least_change_taken_as_resolved": "57%"}, "mean bond length": {"bar": "missed, with an error in a change of 2.7% among films, against a bar of 2% and 22% for predicting no change", "least_change_taken_as_resolved": "4%"}, "mean coordination number": {"bar": "missed, with an error in a change of 13% (15% among films), against a bar of 10% and 69% for predicting no change", "least_change_taken_as_resolved": "17%"}}}, "atoms_in_the_cell": {"In": 22, "O": 61, "Sn": 14}, "density_g_per_cm3": 6.736, "youngs_modulus_gpa": 118.85, "mean_coordination": 5.722, "mean_bond_length_angstrom": 2.128, "formation_energy_ev_per_atom": -1.786, "static_dielectric_constant": 14.892, "refractive_index": 2.161, "bulk_modulus_gpa": 117.432, "shear_modulus_gpa": 44.636, "electronic_dielectric_constant": 4.381, "hse06_gap_between_levels_at_gamma_ev": 1.972, "failures": [], "structure_from_the_learned_potential": {"cubic_cell_side_angstrom": 10.85, "positions_angstrom": {"In": [[10.521, 9.639, 6.654], [8.91, 2.548, 8.965], [1.351, 3.691, 7.862], [4.549, 2.779, 10.293], [3.099, 9.594, 1.274], [3.2, 0.477, 7.425], [9.696, 0.05, 1.318], [7.27, 7.602, 6.725], [7.148, 5.296, 9.767], [4.705, 0.456, 4.164], [9.799, 7.837, 3.864], [8.081, 7.311, 1.13], [4.186, 7.654, 4.228], [5.28, 8.709, 9.204], [9.162, 4.485, 6.243], [6.931, 5.33, 3.799], [8.507, 9.367, 9.496], [1.203, 6.771, 6.017], [7.752, 0.155, 6.876], [4.451, 6.347, 1.189], [1.658, 10.12, 4.1], [5.707, 2.693, 7.161]], "O": [[8.631, 1.619, 2.405], [1.807, 9.006, 10.542], [5.978, 8.312, 5.128], [3.501, 2.917, 3.454], [9.942, 1.301, 10.224], [4.534, 10.179, 10.703], [1.327, 8.975, 2.346], [3.542, 9.404, 8.148], [4.492, 1.665, 8.595], [10.262, 6.687, 2.082], [10.316, 2.803, 7.215], [8.481, 4.643, 2.404], [10.439, 5.933, 4.656], [3.251, 0.38, 2.603], [7.25, 1.652, 8.169], [9.429, 0.813, 5.427], [9.047, 9.649, 2.937], [6.007, 10.28, 2.702], [2.608, 2.396, 0.369], [6.804, 9.438, 7.953], [5.598, 4.154, 8.937], [2.144, 6.351, 1.252], [1.306, 0.195, 6.162], [3.526, 9.575, 4.77], [0.691, 8.138, 7.695], [0.883, 1.23, 3.758], [1.701, 1.596, 8.431], [4.564, 4.433, 6.435], [4.294, 8.116, 2.176], [7.497, 3.08, 5.92], [2.603, 6.201, 4.614], [0.524, 8.573, 5.023], [0.963, 3.833, 1.992], [6.045, 6.74, 8.261], [6.877, 0.352, 4.916], [3.937, 4.458, 0.624], [7.753, 5.881, 5.612], [0.161, 5.43, 7.267], [9.794, 8.82, 0.347], [8.691, 4.695, 8.326], [4.894, 5.628, 3.652], [7.978, 0.116, 0.058], [9.897, 3.312, 4.463], [3.949, 7.077, 9.834], [2.87, 4.466, 9.043], [8.619, 8.886, 5.543], [4.418, 1.399, 5.948], [2.937, 6.742, 7.344], [5.808, 1.831, 0.886], [6.624, 3.131, 3.388], [0.862, 6.556, 9.911], [8.907, 6.225, 10.464], [1.809, 3.429, 5.789], [7.865, 3.455, 10.578], [0.511, 3.709, 9.956], [7.683, 7.397, 3.163], [6.459, 5.878, 0.859], [8.907, 7.716, 8.119], [6.822, 8.652, 10.79], [9.431, 10.578, 8.063], [0.873, 0.71, 1.182]], "Sn": [[2.074, 2.045, 2.346], [0.659, 7.748, 0.859], [8.125, 1.998, 4.355], [2.292, 7.978, 8.873], [3.476, 4.385, 4.744], [6.208, 10.647, 0.757], [1.971, 4.692, 0.13], [7.412, 2.987, 1.534], [7.301, 9.34, 3.97], [0.979, 1.665, 10.241], [4.343, 5.59, 8.182], [0.317, 1.929, 5.559], [10.025, 6.256, 8.83], [10.375, 4.777, 3.006]]}}, "structure_relaxed_by_dft": {"cubic_cell_side_angstrom": 10.838, "positions_angstrom": {"In": [[10.529, 9.659, 6.646], [8.89, 2.521, 8.954], [1.345, 3.68, 7.843], [4.568, 2.762, 10.296], [3.074, 9.618, 1.26], [3.206, 0.489, 7.403], [9.702, 0.04, 1.325], [7.265, 7.587, 6.724], [7.135, 5.284, 9.76], [4.716, 0.466, 4.154], [9.814, 7.846, 3.856], [8.085, 7.296, 1.128], [4.166, 7.656, 4.222], [5.274, 8.7, 9.197], [9.145, 4.478, 6.239], [6.919, 5.34, 3.783], [8.503, 9.347, 9.487], [1.194, 6.766, 6.017], [7.744, 0.143, 6.868], [4.448, 6.35, 1.197], [1.67, 10.12, 4.097], [5.703, 2.7, 7.151]], "O": [[8.61, 1.608, 2.396], [1.792, 9.008, 10.518], [5.967, 8.288, 5.126], [3.494, 2.927, 3.443], [9.928, 1.318, 10.247], [4.533, 10.174, 10.685], [1.302, 8.972, 2.349], [3.535, 9.409, 8.144], [4.471, 1.68, 8.579], [10.259, 6.675, 2.085], [10.3, 2.791, 7.198], [8.476, 4.635, 2.399], [10.417, 5.928, 4.665], [3.268, 0.398, 2.593], [7.226, 1.635, 8.162], [9.426, 0.8, 5.418], [9.036, 9.646, 2.941], [6.013, 10.254, 2.7], [2.611, 2.404, 0.358], [6.802, 9.42, 7.945], [5.582, 4.151, 8.924], [2.141, 6.34, 1.265], [1.317, 0.215, 6.147], [3.538, 9.583, 4.773], [0.68, 8.144, 7.687], [0.879, 1.24, 3.73], [1.687, 1.58, 8.417], [4.55, 4.44, 6.425], [4.257, 8.129, 2.17], [7.486, 3.075, 5.91], [2.578, 6.198, 4.596], [0.539, 8.576, 5.023], [0.965, 3.832, 1.986], [6.035, 6.734, 8.256], [6.873, 0.346, 4.905], [3.948, 4.456, 0.619], [7.73, 5.864, 5.611], [0.161, 5.42, 7.268], [9.782, 8.792, 0.348], [8.671, 4.668, 8.322], [4.879, 5.633, 3.635], [7.981, 0.105, 0.053], [9.877, 3.306, 4.445], [3.932, 7.071, 9.819], [2.85, 4.484, 9.019], [8.617, 8.876, 5.554], [4.415, 1.423, 5.926], [2.942, 6.752, 7.316], [5.802, 1.804, 0.905], [6.602, 3.126, 3.39], [0.87, 6.548, 9.898], [8.922, 6.152, 10.495], [1.804, 3.435, 5.763], [7.81, 3.422, 10.554], [0.51, 3.71, 9.946], [7.689, 7.384, 3.165], [6.455, 5.865, 0.874], [8.884, 7.669, 8.149], [6.811, 8.62, 10.776], [9.427, 10.57, 8.069], [0.906, 0.676, 1.168]], "Sn": [[2.083, 2.051, 2.331], [0.666, 7.733, 0.858], [8.113, 1.991, 4.347], [2.285, 7.981, 8.852], [3.47, 4.392, 4.73], [6.212, 10.615, 0.759], [1.985, 4.695, 0.118], [7.391, 2.984, 1.54], [7.293, 9.314, 3.975], [0.98, 1.662, 10.23], [4.333, 5.589, 8.172], [0.315, 1.936, 5.533], [10.012, 6.211, 8.845], [10.369, 4.78, 3.004]]}}, "run_times": ["r²SCAN response to a field in our DFT code, 4 runs (97 atoms): 27 to 28 s each on one H100."]}